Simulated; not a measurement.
{"formula": "SrPtZn2Ga", "space_group": "Imm2", "property": "Bader charges", "method": {"name": "r²SCAN, with Bader's analysis of the density", "program": "our DFT code", "known_error": "In our tests on over 100 crystals, our DFT code's and VASP's mean charges of an element differed by 0.01 e in the median, and by about 0.3 e at most, in perchlorates, where our DFT code's match a calculation with all the electrons."}, "notes": ["A Bader charge is not an oxidation state: in a salt it's usually smaller, and in an alloy it also counts how the atoms share the space.", "Our own script averages the atoms' charges, and gives any maximum of the density on a bond between two like atoms of a non-metal or metalloid to those atoms.", "Electrons between the atoms, as in an electride, count as an atom's unless the density has a maximum there.", "The values leave out spin–orbit coupling."], "values": {"mean_charges_e": {"Sr": 1.41, "Pt": -1.2, "Zn": -0.08, "Ga": -0.07}, "mean_basin_volumes_Å3": {"Sr": 18.6, "Pt": 26.3, "Zn": 17.7, "Ga": 19.2}}, "structure": {"cell": {"a": 4.392, "b": 4.406, "c": 10.292}, "sites": [["Sr", "2a", 0, 0, 0], ["Pt", "2b", 0, 0.5, 0.2466], ["Zn", "2a", 0, 0, 0.3731], ["Zn", "2b", 0, 0.5, 0.751], ["Ga", "2a", 0, 0, 0.6274]], "relaxed_in": "r²SCAN", "starting_structure": "a calculated one from the Alexandria database"}, "ground_state": {"method": "r²SCAN", "program": "our DFT code", "energy_above_hull_meV_per_atom": 78, "magnetic_order": "none"}, "run_times": {"this_property": ["Our DFT code, r²SCAN single point with Bader charges (5 atoms, 864 k-points): 34 s on 4 vCPUs (AMD EPYC)."]}}